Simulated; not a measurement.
{"formula": "NbMo", "space_group": "P4/nmm", "property": "optical response and colour of a metal", "method": {"name": "r²SCAN", "program": "dft", "known_error": "In our tests on 21 metals, its reflectance near 633 nm missed the measured one by 4 percentage points in the median, but by 19 to 28 in copper, TiN and AuAl₂, and in an earlier test by 38 in VN."}, "notes": ["The spectrum is that of independent particles, without local fields or spin–orbit coupling. The free electrons' damping isn't calculated, but taken as 0.1 eV. The transitions between bands are smeared by 0.1 eV, and their lifetimes, which would smooth peaks and dips, are left out.", "A reflectance is a flat surface's at normal incidence, and the colour is that of its mirror reflection in daylight. They and ε are means over polarisations. The film is free-standing and has that mean ε, and the sunlight is AM1.5G. The sphere is far smaller than the wavelength, and a value for a range is a mean over photon energy.", "The lowest plasmon is taken as the first energy at which ε₁ rises through zero with an ε₂ under 2, or under 5 if that zero is sharp. The strongest peak of energy loss can lie far higher. Over 8 eV ε₁ often grazes zero, so the plasmon can be many eV wide, and another zero could have counted. Its energy hasn't been tested against measurement."], "structure": {"origin_choice": 2, "cell": {"a": 4.543, "c": 6.457}, "sites": [["Nb", "2a", 0.75, 0.25, 0], ["Nb", "2c", 0.25, 0.25, 0.2575], ["Mo", "2b", 0.75, 0.25, 0.5], ["Mo", "2c", 0.25, 0.25, 0.7453]], "relaxed_in": "r²SCAN", "starting_structure": "a calculated one from the Alexandria database"}, "values": {"unscreened_plasma_energy_of_free_electrons_eV": 8.03, "least_unscreened_plasma_energy_over_polarisations_eV": 7.91, "polarisation_of_plasmon_and_onset": "none, as they are those of the mean ε", "lowest_plasmon_eV": 11.07, "interband_onset_eV": null, "reflectance_percent": {"450 nm": 62, "550 nm": 59, "633 nm": 61, "650 nm": 62}, "permittivity_at_633_nm": {"ε1": -3.9, "ε2": 27}, "interband_ε2": {"0.5 eV": 44, "0.75 eV": 39, "1 eV": 32, "1.25 eV": 28, "1.5 eV": 30, "2 eV": 26, "3 eV": 20, "5 eV": 21}, "plasmonic_quality_−ε1/ε2_at_633_nm": 0.14, "colour_CIELAB": {"L*": 82, "a*": 1, "b*": -1, "C*": 2}, "sunlight_absorbed_by_an_opaque_piece_percent": 32, "daylight_through_a_10_nm_film_percent": 15, "width_of_hyperbolic_range_eV": 0.0, "absorption_of_a_small_sphere_in_water_um2_per_um3": {"400 to 700 nm": 10, "700 to 1350 nm": 3.8}, "mean_interband_ε2_from_800_to_2500_nm": 34}, "ground_state": {"method": "r²SCAN", "program": "dft", "energy_above_hull_meV_per_atom": 43, "magnetic_order": "none"}, "notes_on_the_results": {"notes": ["The free electrons' plasma energy is 8.03 eV (8.1 across c and 7.9 along c). The mean ε₁ first rises through zero at 3.60 eV, but with an ε₂ of 18 that is too damped to count as a plasmon. The lowest zero that is sharp, or has little loss, is the plasmon at 11.07 eV.", "Up to 8 eV, the mean ε₂ of the transitions between bands has a local peak of 24 at 4.8 eV. It is already over 1 at 0.3 eV, the lowest energy that is looked at, so no onset is given. A clear window, in which it stays under 1 just above the plasmon, is looked for only where the plasmon lies under 5 eV.", "The absorption of a small sphere of it in water has no strong, clear peak between 0.5 and 5 eV, but rises to 22 μm² per μm³ by 5 eV. The sphere's plasmon needs ε₁ near −3.5 and a small ε₂.", "From 3.71 eV to 3.99 eV, ε₁ is negative for one polarisation and positive for another, and that is the widest of several such stretches. But to count as hyperbolic it has to be larger in size than ε₂ in both, and no such range is 0.05 eV wide. Within that stretch it comes nearest at 3.92 eV, where ε is 0.13 + 19i across c and −0.57 + 19i along c.", "The remaining notes are on the crystal's structure and ground state.", "The crystal lies 43 meV per atom above another structure of this formula, one from OQMD in space group Pm-3m."]}, "run_times": {"this_property": ["r²SCAN single point with independent-particle optics (8 atoms, 490 k-points, 245-point k-mesh for the optics, 137 bands, k·p interpolation between the k-points): 2.2 min on 4 vCPUs (Intel Xeon)."]}}